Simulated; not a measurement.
{"formula": "CaSeO4", "space_group": "I4_1/a", "property": "spin–orbit splittings at the band edges", "method": {"name": "r²SCAN with spin–orbit coupling", "program": "dft", "known_error": "In our tests on 11 semiconductors with no atom heavier than tellurium, r²SCAN's split-off energies were typically 5% under the measured ones (in Carrier and Wei, arXiv:cond-mat/0403409), while its gaps are usually too narrow, and its spin splittings have had only one test against measurement (Sakano et al., arXiv:1205.3005)."}, "notes": ["The bands, and so the gap, were made self-consistent with spin–orbit coupling, with no atom moved.", "The crystal has an inversion, which with time reversal keeps every level twofold, so no band's spins are split.", "Coordinates of k are in the reciprocal axes of the conventional cell.", "The remaining notes are on the crystal's structure and ground state.", "The gap in r²SCAN is typically 20 to 30% too narrow, by our tests."], "structure": {"origin_choice": 2, "cell": {"a": 5.055, "c": 11.631}, "sites": [["Ca", "4a", 0, 0.25, 0.125], ["Se", "4b", 0, 0.25, 0.625], ["O", "16f", 0.1318, 0.0089, 0.7014]], "relaxed_in": "r²SCAN", "starting_structure": "a calculated one from the Materials Project"}, "values": {"r²SCAN_gap_without_the_coupling_eV": 4.46, "r²SCAN_gap_with_the_coupling_eV": 4.46, "valence_top_at": "near k = (0.12, 0.26, 0.01)", "conduction_bottom_at": "Γ", "valence_spin_splitting_meV": 0, "valence_spin_splitting_coefficient_α_eV_Å": 0, "conduction_spin_splitting_meV": 0, "conduction_spin_splitting_coefficient_α_eV_Å": 0}, "ground_state": {"method": "r²SCAN", "program": "dft", "energy_above_hull_meV_per_atom": 0, "magnetic_order": "none"}, "notes_on_the_results": {"notes": ["Without the coupling, neither edge is a threefold level that lies clear of the other bands, so no split-off energy is given."]}, "run_times": {"this_property": ["r²SCAN+SOC single point with band energies (12 atoms, 75 k-points, with a search for the band edges): 95 s on 16 vCPUs (Intel Xeon)."]}}